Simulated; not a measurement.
{"material": "amorphous SiO₂/largely crystalline HfO₂ with an oxide layer of 75% V and 25% Sc", "family": "dipole layers between amorphous silica and largely crystalline hafnia", "design": {"dopant": "V", "codopant": "Sc", "share": 25}, "added_cations_1e14_per_cm2": {"Sc": 1.81, "V": 5.44}, "method": "Learned potentials made this structure. NEP89 quenched the two films, and PET-MAD relaxed them, and then, with every mass set to 25 u, melted the middle of the stack at 5000 K, held it at 3200 K for 4.5 ps, cooled it to 1400 K in 9 ps and then to 100 K, and relaxed it. r²SCAN at 500 eV (PAW, Γ point, dipole correction) then relaxed it for up to 12 steps, towards 0.12 eV/Å. Atoms tagged 0 stayed where the potentials put them, and those tagged 2 moved as one body. The undoped stacks' and crystalline oxides' values were calculated beforehand in the DFT code, with the same PAW files. A threshold shift is the vacuum step of a blank, which is the same stack with a layer of HfO₂, less this stack's.", "check_against_measurements": "This method missed its check: for six elements, differences between mean shifts were 0.32 V off, where 0.25 was allowed and predicting no change gives 0.44. That supports a large change's direction, and not its size. The other quantities are unchecked. Measured with Sc alone, in other stacks: −0.05 V for a whole film of its oxide, with fixed charge taken out (Adachi et al., ECS Transactions 11(4), 157, 2007). No measured shift was compared for V.", "limits": "There is no silicon channel, gate metal or fixed charge, and the layer was put at the interface by hand. The potentials have no explicit long-range electrostatics. PET-MAD's energies favour large dipoles more than r²SCAN's do, so it probably exaggerates differences between layers. The slab's free faces can set its gap. The melt's height is fixed by an assumed volume for each oxide, which the added thickness mostly repeats.", "note": "This is one small glass. Its step scatters from glass to glass by 0.6 to 1.2 V, depending on the layer, so only the mean of many is a prediction. A state's shares are as the DFT code divides it among the atoms, and another division would give other shares.", "zero_of_the_shifts": "The blank only adds HfO₂ to HfO₂, which should shift nothing, yet its vacuum step lies 0.26 ± 0.05 V from that of the stack with no layer, for an unknown cause. So the zero of these shifts is unsure by about that much, and those from the blank were mostly more negative than the measured ones. This layer's mean shift is negative from the blank and positive from the stack with no layer, so the calculation doesn't show which way it moves a threshold.", "threshold_shift_of_all_cells_V": {"mean": -0.127, "standard_error": 0.072, "cells": 121, "mean_from_the_stack_with_no_layer": 0.141}, "r2SCAN": {"vacuum_step_hafnia_less_silica_eV": -2.273, "slab_gap_eV": 0.972, "highest_filled_state_shares": {"O": 0.94, "Si": 0.05, "Hf": 0.0, "V": 0.0, "Sc": 0.0}, "lowest_empty_state_shares": {"O": 0.25, "Si": 0.0, "Hf": 0.03, "V": 0.72, "Sc": 0.0}, "threshold_shift_V": 1.007, "largest_force_left_eV_per_angstrom": 0.104, "dopants": {"Sc": {"effective_coordination_number": 4.74, "oxygen_bond_angstrom": 2.045, "share_of_its_oxygens_on_Si": 0.6, "share_of_its_oxygens_on_Hf": 0.1}, "V": {"effective_coordination_number": 3.88, "oxygen_bond_angstrom": 1.726, "share_of_its_oxygens_on_Si": 0.21, "share_of_its_oxygens_on_Hf": 0.62}}, "Si_O_Si_bridges": 43, "oxygens_on_one_Si": 11, "O_O_bonds": 0}, "structure_from_the_learned_potentials": {"cell_angstrom": [10.5, 10.5, 30.0], "elements": "O O Si O O O O O O Si Si O Si Si Si O O O Si O O O Si O O O Si Si O O Si O O O Si O Si O O Si O O O O O Si O Si O Si Si O O Si Si Si O O O O O Si O O O O Si Si O O O O Hf O O Hf Hf O O Hf O O O Hf O O O O O O O O O Hf O O O Hf Hf O O Hf O Hf O O Hf O Hf O Hf O O O Hf O Hf Hf O O O O O Hf Hf O Hf Hf Hf Hf O O O O O O Hf O O O O Hf O O V O O V O O Sc O O O O V O V Sc O O O V O V O O O O O", "tags": "01111011100000101111101111100001011011100010001001100011011011101101010121122121111122211211222211222111122221212111122222112112111111221122222211111111111111111111111111", "positions_angstrom": [[4.499, 5.243, 8.323], [1.933, 2.668, 10.047], [4.317, 3.786, 12.376], [3.931, 10.339, 15.007], [0.089, 6.572, 10.126], [5.368, 9.921, 8.153], [4.203, 8.932, 12.383], [9.268, 0.358, 10.505], [8.533, 5.804, 11.576], [0.792, 3.009, 8.974], [7.914, 2.068, 6.699], [8.447, 5.785, 8.833], [2.76, 0.124, 5.959], [0.438, 2.083, 6.189], [8.986, 6.583, 10.186], [2.792, 8.955, 5.546], [1.217, 4.626, 11.693], [8.551, 8.195, 10.394], [9.282, 5.945, 13.028], [6.519, 8.829, 14.378], [8.504, 9.681, 12.8], [0.823, 3.657, 5.804], [1.341, 6.191, 11.118], [6.074, 1.21, 10.147], [8.803, 7.195, 13.962], [8.044, 2.268, 11.654], [1.592, 3.068, 11.601], [3.788, 9.513, 8.347], [1.086, 4.467, 8.255], [6.609, 2.054, 5.694], [2.963, 7.455, 6.376], [2.433, 5.816, 9.873], [4.731, 3.863, 6.069], [5.606, 2.826, 12.324], [4.013, 5.684, 9.831], [4.02, 1.155, 5.541], [4.894, 5.347, 15.103], [9.493, 1.266, 17.163], [2.302, 7.472, 11.62], [8.201, 5.135, 7.376], [9.337, 1.757, 5.946], [6.716, 5.608, 6.807], [0.266, 2.167, 12.0], [8.079, 3.522, 7.404], [2.84, 0.066, 7.578], [6.01, 0.874, 8.569], [4.63, 7.135, 10.33], [5.057, 2.26, 6.227], [9.622, 5.495, 6.606], [9.488, 1.912, 10.994], [6.514, 1.699, 11.638], [3.342, 8.028, 7.854], [1.396, 0.926, 5.499], [5.08, 5.308, 6.794], [9.215, 9.429, 11.272], [9.208, 3.652, 15.225], [7.493, 1.018, 7.89], [0.162, 9.058, 11.816], [4.29, 4.643, 13.764], [1.676, 6.366, 6.393], [4.441, 4.633, 11.004], [3.617, 8.22, 11.012], [9.84, 2.885, 9.734], [4.261, 6.503, 5.996], [3.436, 9.442, 9.939], [0.296, 6.522, 12.749], [0.707, 5.04, 6.743], [7.163, 10.082, 13.674], [0.707, 1.94, 7.771], [2.967, 2.859, 12.43], [5.08, 1.998, 7.84], [2.19, 0.216, 13.002], [9.113, 4.622, 22.962], [5.582, 10.055, 20.721], [7.132, 1.683, 18.128], [3.861, 2.035, 24.068], [7.361, 2.036, 24.07], [3.845, 7.64, 18.906], [5.61, 5.984, 24.443], [0.331, 6.172, 20.321], [0.299, 10.138, 19.099], [9.232, 7.104, 16.537], [0.274, 2.791, 18.883], [0.202, 1.229, 20.334], [0.357, 8.758, 22.686], [9.114, 3.18, 24.492], [3.861, 8.758, 22.683], [10.064, 4.425, 16.457], [5.172, 1.928, 16.372], [3.865, 6.036, 22.484], [6.004, 7.193, 20.108], [5.528, 2.079, 20.103], [7.355, 8.757, 22.684], [9.106, 9.87, 22.969], [7.359, 6.038, 22.484], [9.106, 0.736, 24.442], [2.255, 10.024, 20.817], [8.79, 3.116, 18.188], [5.609, 9.874, 22.972], [7.366, 3.508, 22.676], [2.11, 3.177, 24.485], [7.376, 5.683, 20.288], [5.613, 4.893, 20.928], [5.269, 3.448, 18.075], [9.194, 4.9, 20.912], [0.361, 6.038, 22.483], [5.614, 4.624, 22.961], [5.61, 0.739, 24.448], [0.358, 7.281, 24.072], [0.191, 7.757, 18.82], [3.86, 7.282, 24.072], [2.061, 4.803, 20.839], [9.105, 8.426, 24.497], [6.45, 7.532, 17.316], [3.534, 0.547, 16.858], [4.864, 4.452, 16.452], [4.005, 6.186, 20.356], [0.359, 2.035, 24.066], [2.109, 5.982, 24.439], [3.863, 3.506, 22.674], [2.109, 0.735, 24.439], [0.357, 0.787, 22.483], [2.013, 8.392, 14.35], [7.118, 0.879, 20.257], [7.356, 7.282, 24.073], [3.928, 4.706, 18.966], [2.088, 8.773, 19.211], [2.109, 9.869, 22.967], [5.664, 8.565, 18.666], [2.106, 3.653, 19.162], [6.363, 5.855, 14.809], [3.772, 10.197, 18.725], [2.549, 8.943, 16.995], [9.157, 10.15, 20.895], [3.867, 0.787, 22.485], [2.109, 8.425, 24.495], [3.826, 0.961, 20.344], [10.092, 2.337, 14.825], [7.357, 0.788, 22.486], [0.361, 3.507, 22.672], [5.606, 8.429, 24.501], [2.113, 4.621, 22.961], [9.11, 5.984, 24.44], [5.612, 3.182, 24.487], [3.178, 9.66, 13.612], [6.299, 0.417, 12.609], [3.908, 6.677, 15.492], [0.036, 0.984, 15.874], [1.702, 1.138, 16.445], [7.039, 4.178, 18.834], [7.295, 7.395, 15.451], [7.418, 0.634, 14.994], [7.964, 3.223, 16.193], [9.036, 5.524, 18.573], [7.748, 9.519, 18.96], [6.629, 1.018, 16.516], [2.059, 7.299, 20.582], [9.279, 8.957, 19.558], [10.452, 8.453, 13.607], [8.926, 7.523, 20.436], [8.789, 2.047, 20.075], [1.07, 5.343, 18.586], [2.504, 7.614, 15.858], [2.094, 2.094, 20.533], [10.13, 5.998, 17.336], [9.086, 4.578, 13.922], [3.505, 2.234, 18.331], [1.29, 6.627, 16.318], [5.849, 10.146, 17.075], [10.291, 9.998, 15.165]]}, "structure_after_r2SCAN": {"cell_angstrom": [10.5, 10.5, 30.0], "elements": "O O Si O O O O O O Si Si O Si Si Si O O O Si O O O Si O O O Si Si O O Si O O O Si O Si O O Si O O O O O Si O Si O Si Si O O Si Si Si O O O O O Si O O O O Si Si O O O O Hf O O Hf Hf O O Hf O O O Hf O O O O O O O O O Hf O O O Hf Hf O O Hf O Hf O O Hf O Hf O Hf O O O Hf O Hf Hf O O O O O Hf Hf O Hf Hf Hf Hf O O O O O O Hf O O O O Hf O O V O O V O O Sc O O O O V O V Sc O O O V O V O O O O O", "tags": "01111011100000101111101111100001011011100010001001100011011011101101010121122121111122211211222211222111122221212111122222112112111111221122222211111111111111111111111111", "positions_angstrom": [[4.499, 5.243, 8.323], [1.97, 2.625, 9.998], [4.412, 3.671, 12.318], [4.288, 10.244, 14.804], [0.198, 6.515, 10.054], [5.368, 9.921, 8.153], [4.449, 8.776, 12.263], [9.332, 0.339, 10.381], [8.67, 5.801, 11.527], [0.792, 3.009, 8.974], [7.914, 2.068, 6.699], [8.447, 5.785, 8.833], [2.76, 0.124, 5.959], [0.438, 2.083, 6.189], [9.096, 6.559, 10.117], [2.792, 8.955, 5.546], [1.209, 4.527, 11.663], [8.679, 8.166, 10.272], [9.483, 5.906, 12.929], [6.759, 8.697, 14.272], [8.723, 9.578, 12.649], [0.823, 3.657, 5.804], [1.42, 6.111, 11.088], [6.092, 1.186, 10.148], [9.081, 7.175, 13.86], [8.116, 2.186, 11.658], [1.641, 2.988, 11.555], [3.788, 9.513, 8.347], [1.086, 4.467, 8.255], [6.609, 2.054, 5.694], [2.963, 7.455, 6.376], [2.528, 5.655, 9.926], [4.731, 3.863, 6.069], [5.657, 2.656, 12.381], [4.103, 5.58, 9.841], [4.02, 1.155, 5.541], [5.2, 5.232, 14.922], [9.898, 1.13, 16.948], [2.415, 7.419, 11.544], [8.201, 5.135, 7.376], [9.337, 1.757, 5.946], [6.716, 5.608, 6.807], [0.344, 2.036, 11.938], [8.079, 3.522, 7.404], [2.84, 0.066, 7.578], [6.01, 0.874, 8.569], [4.725, 7.038, 10.274], [5.057, 2.26, 6.227], [9.622, 5.495, 6.606], [9.542, 1.862, 10.95], [6.595, 1.6, 11.628], [3.342, 8.028, 7.854], [1.396, 0.926, 5.499], [5.08, 5.308, 6.794], [9.38, 9.393, 11.1], [9.547, 3.548, 15.045], [7.493, 1.018, 7.89], [0.355, 9.055, 11.587], [4.418, 4.585, 13.666], [1.676, 6.366, 6.393], [4.617, 4.495, 10.946], [3.724, 8.135, 10.92], [9.854, 2.911, 9.75], [4.261, 6.503, 5.996], [3.49, 9.409, 9.943], [0.49, 6.49, 12.625], [0.707, 5.04, 6.743], [7.392, 9.931, 13.529], [0.707, 1.94, 7.771], [3.021, 2.819, 12.384], [5.08, 1.998, 7.84], [2.456, 0.105, 12.815], [9.532, 4.367, 22.676], [6.024, 9.806, 20.413], [7.544, 1.484, 17.9], [4.281, 1.78, 23.781], [7.781, 1.781, 23.783], [4.228, 7.41, 18.641], [6.03, 5.729, 24.156], [0.736, 5.92, 20.039], [0.701, 9.9, 18.821], [9.561, 6.955, 16.346], [0.692, 2.573, 18.65], [0.626, 1.002, 20.063], [0.777, 8.503, 22.4], [9.533, 2.924, 24.205], [4.28, 8.502, 22.397], [10.428, 4.275, 16.277], [5.563, 1.751, 16.152], [4.285, 5.781, 22.198], [6.378, 6.987, 19.897], [5.952, 1.844, 19.879], [7.775, 8.501, 22.398], [9.525, 9.615, 22.683], [7.779, 5.782, 22.198], [9.526, 0.481, 24.156], [2.655, 9.807, 20.548], [9.217, 2.958, 17.957], [6.028, 9.619, 22.686], [7.785, 3.252, 22.39], [2.53, 2.922, 24.199], [7.787, 5.488, 20.016], [6.03, 4.661, 20.645], [5.686, 3.269, 17.822], [9.598, 4.655, 20.636], [0.781, 5.783, 22.196], [6.033, 4.369, 22.674], [6.029, 0.484, 24.162], [0.777, 7.026, 23.786], [0.598, 7.514, 18.504], [4.279, 7.027, 23.786], [2.462, 4.568, 20.571], [9.525, 8.171, 24.21], [6.825, 7.293, 17.16], [3.897, 0.406, 16.645], [5.226, 4.304, 16.245], [4.418, 5.963, 20.09], [0.779, 1.779, 23.78], [2.528, 5.727, 24.152], [4.283, 3.251, 22.388], [2.529, 0.48, 24.153], [0.777, 0.532, 22.196], [2.315, 8.285, 14.158], [7.553, 0.658, 19.994], [7.775, 7.026, 23.787], [4.334, 4.497, 18.718], [2.485, 8.546, 18.954], [2.528, 9.614, 22.681], [6.016, 8.363, 18.469], [2.512, 3.44, 18.894], [6.667, 5.701, 14.563], [4.159, 9.977, 18.477], [2.875, 8.773, 16.772], [9.561, 9.923, 20.61], [4.286, 0.532, 22.199], [2.528, 8.17, 24.209], [4.236, 0.751, 20.077], [10.471, 2.259, 14.626], [7.776, 0.532, 22.199], [0.781, 3.252, 22.386], [6.026, 8.173, 24.215], [2.532, 4.366, 22.674], [9.529, 5.729, 24.154], [6.031, 2.926, 24.201], [3.47, 9.576, 13.444], [6.453, 0.26, 12.532], [4.292, 6.606, 15.344], [0.421, 0.893, 15.645], [2.081, 1.024, 16.23], [7.456, 3.983, 18.579], [7.575, 7.236, 15.28], [7.781, 0.478, 14.811], [8.324, 3.065, 16.004], [9.441, 5.369, 18.368], [8.209, 9.286, 18.646], [7.003, 0.827, 16.326], [2.445, 7.077, 20.32], [9.704, 8.734, 19.267], [10.737, 8.441, 13.384], [9.36, 7.318, 20.176], [9.213, 1.824, 19.828], [1.487, 5.121, 18.322], [2.83, 7.473, 15.624], [2.514, 1.872, 20.271], [10.515, 5.892, 17.115], [9.358, 4.524, 13.796], [3.939, 2.03, 18.1], [1.634, 6.444, 16.05], [6.237, 9.946, 16.871], [10.634, 9.916, 14.94]]}, "run_times": ["melt and quench of 2 cells with the learned potential PET-MAD, 64 runs (170 atoms): 3,135 to 6,532 s each on 4 vCPUs (AMD EPYC).", "r²SCAN relaxation, 127 runs (170 atoms): 95 to 1,466 s each on 16 vCPUs (AMD EPYC, Intel Xeon).", "HSE06 single point, 4 runs (170 atoms): 606 to 835 s each on 16 vCPUs (AMD EPYC)."]}